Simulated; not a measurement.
{"formula": "Fe4N", "space_group": "Pm-3m", "property": "shifts of the vibrations at Γ with pressure", "method": {"name": "harmonic modes at Γ, from force constants by displacements in r²SCAN, in cells with 2% less and more volume, with the shape and atoms relaxed, in the same magnetic order", "program": "The DFT code, with our own scripts for the modes and their slopes", "known_error": "In our only test on a metal, Sb, the slope was nearly twice the measured one, while in 14 insulators without moments, half of 62 measured slopes, all under 10 cm⁻¹ per GPa, were met within 0.4."}, "notes": ["A Grüneisen parameter is −d ln ν/d ln V, and a slope is that times the frequency over the bulk modulus, both at zero pressure and 0 K.", "In our tests on 20 non-magnetic metals in r²SCAN, 1.5 times the k-points along each axis changed the highest line's Grüneisen parameter by 3% or less in 18, and by 10 and 14% in the other two.", "In our tests, two codes' Grüneisen parameters differed by up to 0.15 for lines above 170 cm⁻¹, and mostly by up to 0.4 for those from 90 to 150, and none under 90 was compared.", "The k-points can move a metal's low modes far: in our tests a denser mesh raised one by half in one metal, and made a large imaginary one real in another.", "The remaining notes are on the crystal's structure and ground state.", "r²SCAN can give a metal moments that are too large, or that the real one lacks, and can choose the wrong order."], "caution": "Some of these results are doubtful; see the notes after them.", "values": {"highest_mode_slope_cm-1_per_GPa": 5.8, "highest_mode_gruneisen_parameter": 1.61, "least_gruneisen_parameter_of_modes_from_50_cm-1": 1.27, "modes": [{"frequency_cm-1": 170, "symmetry": "T1u", "allowed_in": "infrared", "gruneisen_parameter": 2.27, "slope_cm-1_per_GPa": 2.0, "kinetic_energy_and_motion": "Fe 99%"}, {"frequency_cm-1": 193, "symmetry": "T2u", "allowed_in": "neither Raman nor infrared", "gruneisen_parameter": 1.48, "slope_cm-1_per_GPa": 1.4, "kinetic_energy_and_motion": "Fe 100%"}, {"frequency_cm-1": 260, "symmetry": "T1u", "allowed_in": "infrared", "gruneisen_parameter": 1.27, "slope_cm-1_per_GPa": 1.7, "kinetic_energy_and_motion": "Fe 88%"}, {"frequency_cm-1": 709, "symmetry": "T1u", "allowed_in": "infrared", "gruneisen_parameter": 1.61, "slope_cm-1_per_GPa": 5.8, "kinetic_energy_and_motion": "N 81%, Fe 19%; stretches Fe–N"}], "bulk_modulus_GPa": 197}, "measured": ["Measured: bulk modulus 155 GPa (high-pressure X-ray diffraction at room temperature)."], "structure": {"cell": {"a": 3.791}, "sites": [["Fe", "1a", 0, 0, 0], ["Fe", "3c", 0, 0.5, 0.5], ["N", "1b", 0.5, 0.5, 0.5]], "relaxed_in": "r²SCAN", "starting_structure": "a calculated one from the Materials Project"}, "ground_state": {"method": "r²SCAN", "program": "dft", "energy_above_hull_meV_per_atom": 21, "magnetic_order": "ferromagnetic"}, "notes_on_the_results": {"notes": ["If it's really a metal, free electrons largely hide the infrared lines.", "A separate calculation of its harmonic spectrum, by frozen waves, found no imaginary mode at its own wavevectors."]}, "run_times": {"this_property": ["r²SCAN relaxation in a fixed cell, 3 runs (5 atoms, 1,458 k-points, spin-polarised, 1 step): 13 s each on 4 vCPUs (AMD EPYC), summing to 39 s.", "r²SCAN finite-difference Γ-point phonons with their ground state, 3 runs (5 atoms, 1,458 k-points, spin-polarised): 63 to 74 s each on 16 vCPUs (AMD EPYC), summing to 3.5 min.", "Together these used 59 vCPU-minutes."]}}